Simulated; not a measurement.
{"series": "Exchange of hydroxide, oxide or water for L, with a charge of 0, to give Ge(IV) with 1 × L, at a net charge of −2", "what_changes": "the ligand L", "about": "These values are gathered from the members' own records, and the series may have further members that aren't given here. A pair of members is compared in the methods that have both. The methods disagree on it if two put it in opposite orders, each by more than any stated margin, and it's otherwise too close to tell if one is within that margin. Signs are counted likewise. A percentage is null where the mean size is within the margin. Agreement between methods doesn't show that they're right.", "quantities": [{"quantity": "log₁₀ K of exchange, with 12 outer waters", "methods_and_checks": ["Single points in def2-TZVPD and SMD water, with any CCSD(T) in a local approximation (DLPNO) and near its basis limit, on B3LYP-D4's structures and vibrations of the lowest forms that a learned potential proposed, at 25 °C. Any CCSD(T) has ωB97M-V's outer waters. All methods share their arrangements, which scatter by about 6 kJ/mol a solute, so small differences between members may be chance. We found too few measured constants of this sort to check it. As a rough guide, this is the check of our binding constants. Against 553 binding constants that were measured, or follow from measured constants, ωB97M-V's values with 12 outer waters were 2.5 powers of ten off on average (50% of their mean size), with a mean error of +1.8."], "members": [{"member": "8-hydroxyquinolinate, as C₉H₇NO", "note": "[Ge(OH)₆]²⁻ + C₉H₇NO ⇌ [Ge(C₉H₆NO)(OH)₅]²⁻ + H₂O.", "ωB97M-V": 2.9, "PBE0-D3(BJ)": 3.1, "r²SCAN-D4": 2.8}, {"member": "L-lactate, as C₃H₆O₃", "note": "[Ge(OH)₆]²⁻ + C₃H₆O₃ ⇌ [Ge(C₃H₄O₃)(OH)₄]²⁻ + 2 H₂O.", "ωB97M-V": 12.0, "PBE0-D3(BJ)": 12.7, "r²SCAN-D4": 10.2, "CCSD(T)": 12.8}, {"member": "L-malate, as C₄H₆O₅", "note": "[Ge(OH)₆]²⁻ + C₄H₆O₅ ⇌ [Ge(C₄H₃O₅)(OH)₃]²⁻ + 3 H₂O.", "ωB97M-V": 15.5, "PBE0-D3(BJ)": 18.4, "r²SCAN-D4": 13.8, "CCSD(T)": 19.1}, {"member": "L-tartrate, as C₄H₆O₆", "note": "[Ge(OH)₆]²⁻ + C₄H₆O₆ ⇌ [Ge(C₄H₃O₆)(OH)₃]²⁻ + 3 H₂O.", "ωB97M-V": 17.4, "PBE0-D3(BJ)": 19.2, "r²SCAN-D4": 14.9, "CCSD(T)": 21.1}, {"member": "acetate, as C₂H₄O₂", "note": "[Ge(OH)₆]²⁻ + C₂H₄O₂ ⇌ [Ge(C₂H₃O₂)(OH)₅]²⁻ + H₂O.", "ωB97M-V": 5.3, "PBE0-D3(BJ)": 4.8, "r²SCAN-D4": 3.9, "CCSD(T)": 6.1}, {"member": "acetohydroxamate, as C₂H₅NO₂", "note": "[Ge(OH)₆]²⁻ + C₂H₅NO₂ ⇌ [Ge(C₂H₃NO₂)(OH)₄]²⁻ + 2 H₂O.", "ωB97M-V": 7.0, "PBE0-D3(BJ)": 7.4, "r²SCAN-D4": 6.3, "CCSD(T)": 10.3}, {"member": "catecholate, as C₆H₆O₂", "note": "[Ge(OH)₆]²⁻ + C₆H₆O₂ ⇌ [Ge(C₆H₄O₂)(OH)₄]²⁻ + 2 H₂O.", "ωB97M-V": 9.9, "PBE0-D3(BJ)": 11.3, "r²SCAN-D4": 10.1, "CCSD(T)": 11.5}, {"member": "citrate, as C₆H₈O₇", "note": "[Ge(OH)₆]²⁻ + C₆H₈O₇ ⇌ [Ge(C₆H₄O₇)(OH)₂(H₂O)]²⁻ + 3 H₂O.", "ωB97M-V": 16.6, "PBE0-D3(BJ)": 18.1, "r²SCAN-D4": 14.0}, {"member": "ethylene glycol, as C₂H₆O₂", "note": "[Ge(OH)₆]²⁻ + C₂H₆O₂ ⇌ [Ge(C₂H₄O₂)(OH)₄]²⁻ + 2 H₂O.", "ωB97M-V": 3.8, "PBE0-D3(BJ)": 4.5, "r²SCAN-D4": 3.3, "CCSD(T)": 4.6}, {"member": "fluoride, as HF", "note": "[Ge(OH)₆]²⁻ + HF ⇌ [GeF(OH)₅]²⁻ + H₂O.", "ωB97M-V": 6.1, "PBE0-D3(BJ)": 5.2, "r²SCAN-D4": 4.4, "CCSD(T)": 5.7}, {"member": "glycinate, as C₂H₅NO₂", "note": "[Ge(OH)₆]²⁻ + C₂H₅NO₂ ⇌ [Ge(C₂H₄NO₂)(OH)₅]²⁻ + H₂O.", "ωB97M-V": 1.4, "PBE0-D3(BJ)": 0.9, "r²SCAN-D4": -0.3, "CCSD(T)": 2.1}, {"member": "glycolate, as C₂H₄O₃", "note": "[Ge(OH)₆]²⁻ + C₂H₄O₃ ⇌ [Ge(C₂H₂O₃)(OH)₄]²⁻ + 2 H₂O.", "ωB97M-V": 11.8, "PBE0-D3(BJ)": 11.6, "r²SCAN-D4": 9.9, "CCSD(T)": 12.6}, {"member": "malonate, as C₃H₄O₄", "note": "[Ge(OH)₆]²⁻ + C₃H₄O₄ ⇌ [Ge(C₃H₂O₄)(OH)₄]²⁻ + 2 H₂O. Its record lists a doubt.", "ωB97M-V": 11.7, "PBE0-D3(BJ)": 11.6, "r²SCAN-D4": 8.6, "CCSD(T)": 15.2}, {"member": "maltolate, as C₆H₆O₃", "note": "[Ge(OH)₆]²⁻ + C₆H₆O₃ ⇌ [Ge(C₆H₅O₃)(OH)₅]²⁻ + H₂O.", "ωB97M-V": 3.6, "PBE0-D3(BJ)": 3.8, "r²SCAN-D4": 3.3}, {"member": "oxalate, as C₂H₂O₄", "note": "[Ge(OH)₆]²⁻ + C₂H₂O₄ ⇌ [Ge(C₂O₄)(OH)₄]²⁻ + 2 H₂O.", "ωB97M-V": 16.6, "PBE0-D3(BJ)": 16.6, "r²SCAN-D4": 14.1, "CCSD(T)": 17.5}, {"member": "peroxide, as H₂O₂", "note": "[Ge(OH)₆]²⁻ + H₂O₂ ⇌ [Ge(HO₂)(OH)₅]²⁻ + H₂O.", "ωB97M-V": 3.3, "PBE0-D3(BJ)": 3.5, "r²SCAN-D4": 3.2, "CCSD(T)": 4.1}, {"member": "phenolate, as C₆H₆O", "note": "[Ge(OH)₆]²⁻ + C₆H₆O ⇌ [Ge(C₆H₅O)(OH)₅]²⁻ + H₂O.", "ωB97M-V": 2.0, "PBE0-D3(BJ)": 1.5, "r²SCAN-D4": 1.0, "CCSD(T)": 2.3}, {"member": "phosphate, as H₃PO₄", "note": "[Ge(OH)₆]²⁻ + H₃PO₄ ⇌ [Ge(HPO₄)(OH)₄]²⁻ + 2 H₂O.", "ωB97M-V": 9.4, "PBE0-D3(BJ)": 9.2, "r²SCAN-D4": 5.3, "CCSD(T)": 12.9}, {"member": "picolinate, as C₆H₅NO₂", "note": "[Ge(OH)₆]²⁻ + C₆H₅NO₂ ⇌ [Ge(C₆H₄NO₂)(OH)₅]²⁻ + H₂O.", "ωB97M-V": 1.9, "PBE0-D3(BJ)": 0.6, "r²SCAN-D4": -0.6, "CCSD(T)": 3.5}, {"member": "salicylate, as C₇H₆O₃", "note": "[Ge(OH)₆]²⁻ + C₇H₆O₃ ⇌ [Ge(C₇H₄O₃)(OH)₄]²⁻ + 2 H₂O.", "ωB97M-V": 12.5, "PBE0-D3(BJ)": 12.2, "r²SCAN-D4": 10.9, "CCSD(T)": 13.8}, {"member": "silicate, as H₄SiO₄", "note": "[Ge(OH)₆]²⁻ + H₄SiO₄ ⇌ [Ge(H₂SiO₄)(OH)₄]²⁻ + 2 H₂O.", "ωB97M-V": 2.2, "PBE0-D3(BJ)": 3.2, "r²SCAN-D4": 0.9, "CCSD(T)": 5.0}], "agreement": {"margin": 0.5, "all methods": {"on_each_member's_sign": {"agree": 19, "disagree": 1, "too_close_to_tell": 1}, "on_each_pair's_order": {"agree": 179, "disagree": 9, "too_close_to_tell": 22}}, "PBE0-D3(BJ) against ωB97M-V": {"on_each_member's_sign": {"agree": 21, "disagree": 0}, "on_each_pair's_order": {"agree": 188, "disagree": 1, "too_close_to_tell": 21}, "mean_difference": 0.31, "mean_absolute_difference_as_percent_of_the_mean_size": 9.0, "mean_absolute_difference_in_changes_between_members_as_percent_of_their_mean_size": 17.2}, "r²SCAN-D4 against ωB97M-V": {"on_each_member's_sign": {"agree": 19, "disagree": 1, "too_close_to_tell": 1}, "on_each_pair's_order": {"agree": 187, "disagree": 2, "too_close_to_tell": 21}, "mean_difference": -1.57, "mean_absolute_difference_as_percent_of_the_mean_size": 19.3, "mean_absolute_difference_in_changes_between_members_as_percent_of_their_mean_size": 19.7}, "CCSD(T) against ωB97M-V": {"on_each_member's_sign": {"agree": 18, "disagree": 0}, "on_each_pair's_order": {"agree": 135, "disagree": 3, "too_close_to_tell": 15}, "mean_difference": 1.69, "mean_absolute_difference_as_percent_of_the_mean_size": 20.8, "mean_absolute_difference_in_changes_between_members_as_percent_of_their_mean_size": 23.8}}}, {"quantity": "log₁₀ K of exchange, with no outer waters", "methods_and_checks": ["Single points in def2-TZVPD and SMD water, with any CCSD(T) in a local approximation (DLPNO) and near its basis limit, on B3LYP-D4's structures and vibrations of the lowest forms that a learned potential proposed, at 25 °C. Each species' form was chosen by ωB97M-V, allowing for outer waters, and so needn't be its lowest without them, or in another method. We found too few measured constants of this sort to check it. As a rough guide, this is the check of our binding constants. Against 553 binding constants that were measured, or follow from measured constants, ωB97M-V's values with no outer waters were 9.3 powers of ten off on average (185% of their mean size), with a mean error of +9.3."], "members": [{"member": "8-hydroxyquinolinate, as C₉H₇NO", "note": "[Ge(OH)₆]²⁻ + C₉H₇NO ⇌ [Ge(C₉H₆NO)(OH)₅]²⁻ + H₂O.", "ωB97M-V": -0.1, "PBE0-D3(BJ)": 0.0, "r²SCAN-D4": 0.4, "LC-ωPBE-D3(BJ)": -0.3}, {"member": "L-lactate, as C₃H₆O₃", "note": "[Ge(OH)₆]²⁻ + C₃H₆O₃ ⇌ [Ge(C₃H₄O₃)(OH)₄]²⁻ + 2 H₂O.", "ωB97M-V": 14.7, "PBE0-D3(BJ)": 14.8, "r²SCAN-D4": 14.3, "LC-ωPBE-D3(BJ)": 15.4, "CCSD(T)": 15.5}, {"member": "L-malate, as C₄H₆O₅", "note": "[Ge(OH)₆]²⁻ + C₄H₆O₅ ⇌ [Ge(C₄H₃O₅)(OH)₃]²⁻ + 3 H₂O.", "ωB97M-V": 25.1, "PBE0-D3(BJ)": 27.0, "r²SCAN-D4": 24.7, "LC-ωPBE-D3(BJ)": 27.4, "CCSD(T)": 28.7}, {"member": "L-tartrate, as C₄H₆O₆", "note": "[Ge(OH)₆]²⁻ + C₄H₆O₆ ⇌ [Ge(C₄H₃O₆)(OH)₃]²⁻ + 3 H₂O.", "ωB97M-V": 28.7, "PBE0-D3(BJ)": 30.1, "r²SCAN-D4": 28.1, "LC-ωPBE-D3(BJ)": 30.9, "CCSD(T)": 32.4}, {"member": "acetate, as C₂H₄O₂", "note": "[Ge(OH)₆]²⁻ + C₂H₄O₂ ⇌ [Ge(C₂H₃O₂)(OH)₅]²⁻ + H₂O.", "ωB97M-V": 6.9, "PBE0-D3(BJ)": 7.0, "r²SCAN-D4": 7.1, "LC-ωPBE-D3(BJ)": 6.9, "CCSD(T)": 7.6}, {"member": "acetohydroxamate, as C₂H₅NO₂", "note": "[Ge(OH)₆]²⁻ + C₂H₅NO₂ ⇌ [Ge(C₂H₃NO₂)(OH)₄]²⁻ + 2 H₂O.", "ωB97M-V": 9.5, "PBE0-D3(BJ)": 8.9, "r²SCAN-D4": 9.0, "LC-ωPBE-D3(BJ)": 8.8, "CCSD(T)": 12.8}, {"member": "catecholate, as C₆H₆O₂", "note": "[Ge(OH)₆]²⁻ + C₆H₆O₂ ⇌ [Ge(C₆H₄O₂)(OH)₄]²⁻ + 2 H₂O.", "ωB97M-V": 13.1, "PBE0-D3(BJ)": 13.7, "r²SCAN-D4": 13.8, "LC-ωPBE-D3(BJ)": 13.7, "CCSD(T)": 14.7}, {"member": "citrate, as C₆H₈O₇", "note": "[Ge(OH)₆]²⁻ + C₆H₈O₇ ⇌ [Ge(C₆H₄O₇)(OH)₂(H₂O)]²⁻ + 3 H₂O.", "ωB97M-V": 26.7, "PBE0-D3(BJ)": 27.9, "r²SCAN-D4": 26.6, "LC-ωPBE-D3(BJ)": 28.7}, {"member": "ethylene glycol, as C₂H₆O₂", "note": "[Ge(OH)₆]²⁻ + C₂H₆O₂ ⇌ [Ge(C₂H₄O₂)(OH)₄]²⁻ + 2 H₂O.", "ωB97M-V": 3.7, "PBE0-D3(BJ)": 3.7, "r²SCAN-D4": 3.8, "LC-ωPBE-D3(BJ)": 4.1, "CCSD(T)": 4.5}, {"member": "fluoride, as HF", "note": "[Ge(OH)₆]²⁻ + HF ⇌ [GeF(OH)₅]²⁻ + H₂O.", "ωB97M-V": 11.5, "PBE0-D3(BJ)": 11.4, "r²SCAN-D4": 11.8, "LC-ωPBE-D3(BJ)": 11.8, "CCSD(T)": 11.1}, {"member": "glycinate, as C₂H₅NO₂", "note": "[Ge(OH)₆]²⁻ + C₂H₅NO₂ ⇌ [Ge(C₂H₄NO₂)(OH)₅]²⁻ + H₂O.", "ωB97M-V": 5.2, "PBE0-D3(BJ)": 5.3, "r²SCAN-D4": 4.6, "LC-ωPBE-D3(BJ)": 5.2, "CCSD(T)": 5.8}, {"member": "glycolate, as C₂H₄O₃", "note": "[Ge(OH)₆]²⁻ + C₂H₄O₃ ⇌ [Ge(C₂H₂O₃)(OH)₄]²⁻ + 2 H₂O.", "ωB97M-V": 15.6, "PBE0-D3(BJ)": 15.8, "r²SCAN-D4": 15.2, "LC-ωPBE-D3(BJ)": 16.3, "CCSD(T)": 16.3}, {"member": "malonate, as C₃H₄O₄", "note": "[Ge(OH)₆]²⁻ + C₃H₄O₄ ⇌ [Ge(C₃H₂O₄)(OH)₄]²⁻ + 2 H₂O. Its record lists a doubt.", "ωB97M-V": 20.2, "PBE0-D3(BJ)": 22.2, "r²SCAN-D4": 20.6, "LC-ωPBE-D3(BJ)": 21.6, "CCSD(T)": 23.6}, {"member": "maltolate, as C₆H₆O₃", "note": "[Ge(OH)₆]²⁻ + C₆H₆O₃ ⇌ [Ge(C₆H₅O₃)(OH)₅]²⁻ + H₂O.", "ωB97M-V": 2.0, "PBE0-D3(BJ)": 1.7, "r²SCAN-D4": 2.3, "LC-ωPBE-D3(BJ)": 1.4}, {"member": "oxalate, as C₂H₂O₄", "note": "[Ge(OH)₆]²⁻ + C₂H₂O₄ ⇌ [Ge(C₂O₄)(OH)₄]²⁻ + 2 H₂O.", "ωB97M-V": 26.2, "PBE0-D3(BJ)": 26.6, "r²SCAN-D4": 25.8, "LC-ωPBE-D3(BJ)": 27.3, "CCSD(T)": 27.1}, {"member": "peroxide, as H₂O₂", "note": "[Ge(OH)₆]²⁻ + H₂O₂ ⇌ [Ge(HO₂)(OH)₅]²⁻ + H₂O.", "ωB97M-V": 3.7, "PBE0-D3(BJ)": 4.1, "r²SCAN-D4": 4.9, "LC-ωPBE-D3(BJ)": 3.6, "CCSD(T)": 4.4}, {"member": "phenolate, as C₆H₆O", "note": "[Ge(OH)₆]²⁻ + C₆H₆O ⇌ [Ge(C₆H₅O)(OH)₅]²⁻ + H₂O.", "ωB97M-V": 0.6, "PBE0-D3(BJ)": 0.5, "r²SCAN-D4": 0.7, "LC-ωPBE-D3(BJ)": 0.5, "CCSD(T)": 0.9}, {"member": "phosphate, as H₃PO₄", "note": "[Ge(OH)₆]²⁻ + H₃PO₄ ⇌ [Ge(HPO₄)(OH)₄]²⁻ + 2 H₂O.", "ωB97M-V": 23.2, "PBE0-D3(BJ)": 24.6, "r²SCAN-D4": 22.8, "LC-ωPBE-D3(BJ)": 25.0, "CCSD(T)": 26.6}, {"member": "picolinate, as C₆H₅NO₂", "note": "[Ge(OH)₆]²⁻ + C₆H₅NO₂ ⇌ [Ge(C₆H₄NO₂)(OH)₅]²⁻ + H₂O.", "ωB97M-V": 6.4, "PBE0-D3(BJ)": 6.0, "r²SCAN-D4": 5.6, "LC-ωPBE-D3(BJ)": 5.6, "CCSD(T)": 8.0}, {"member": "salicylate, as C₇H₆O₃", "note": "[Ge(OH)₆]²⁻ + C₇H₆O₃ ⇌ [Ge(C₇H₄O₃)(OH)₄]²⁻ + 2 H₂O.", "ωB97M-V": 13.7, "PBE0-D3(BJ)": 13.5, "r²SCAN-D4": 13.0, "LC-ωPBE-D3(BJ)": 14.4, "CCSD(T)": 14.9}, {"member": "silicate, as H₄SiO₄", "note": "[Ge(OH)₆]²⁻ + H₄SiO₄ ⇌ [Ge(H₂SiO₄)(OH)₄]²⁻ + 2 H₂O.", "ωB97M-V": 6.4, "PBE0-D3(BJ)": 7.5, "r²SCAN-D4": 6.3, "LC-ωPBE-D3(BJ)": 7.6, "CCSD(T)": 9.2}], "agreement": {"margin": 0.5, "all methods": {"on_each_member's_sign": {"agree": 19, "disagree": 0, "too_close_to_tell": 2}, "on_each_pair's_order": {"agree": 197, "disagree": 4, "too_close_to_tell": 9}}, "PBE0-D3(BJ) against ωB97M-V": {"on_each_member's_sign": {"agree": 19, "disagree": 0, "too_close_to_tell": 2}, "on_each_pair's_order": {"agree": 202, "disagree": 0, "too_close_to_tell": 8}, "mean_difference": 0.443, "mean_absolute_difference_as_percent_of_the_mean_size": 4.8, "mean_absolute_difference_in_changes_between_members_as_percent_of_their_mean_size": 7.9}, "r²SCAN-D4 against ωB97M-V": {"on_each_member's_sign": {"agree": 20, "disagree": 0, "too_close_to_tell": 1}, "on_each_pair's_order": {"agree": 201, "disagree": 1, "too_close_to_tell": 8}, "mean_difference": -0.0762, "mean_absolute_difference_as_percent_of_the_mean_size": 3.5, "mean_absolute_difference_in_changes_between_members_as_percent_of_their_mean_size": 5.4}, "LC-ωPBE-D3(BJ) against ωB97M-V": {"on_each_member's_sign": {"agree": 19, "disagree": 0, "too_close_to_tell": 2}, "on_each_pair's_order": {"agree": 203, "disagree": 0, "too_close_to_tell": 7}, "mean_difference": 0.614, "mean_absolute_difference_as_percent_of_the_mean_size": 6.8, "mean_absolute_difference_in_changes_between_members_as_percent_of_their_mean_size": 10.1}, "CCSD(T) against ωB97M-V": {"on_each_member's_sign": {"agree": 18, "disagree": 0}, "on_each_pair's_order": {"agree": 145, "disagree": 2, "too_close_to_tell": 6}, "mean_difference": 1.65, "mean_absolute_difference_as_percent_of_the_mean_size": 13.0, "mean_absolute_difference_in_changes_between_members_as_percent_of_their_mean_size": 15.0}}}, {"quantity": "the product's shortest bond from the centre to that ligand, in Å", "methods_and_checks": ["B3LYP-D4 in C-PCM water, with no outer waters. Each species' form was chosen by ωB97M-V, allowing for outer waters, and so needn't be its lowest without them, or in another method."], "members": [{"member": "8-hydroxyquinolinate, as C₉H₇NO", "note": "In [Ge(C₉H₆NO)(OH)₅]²⁻.", "B3LYP-D4": 2.016}, {"member": "L-lactate, as C₃H₆O₃", "note": "In [Ge(C₃H₄O₃)(OH)₄]²⁻.", "B3LYP-D4": 1.9}, {"member": "L-malate, as C₄H₆O₅", "note": "In [Ge(C₄H₃O₅)(OH)₃]²⁻.", "B3LYP-D4": 1.825}, {"member": "L-tartrate, as C₄H₆O₆", "note": "In [Ge(C₄H₃O₆)(OH)₃]²⁻.", "B3LYP-D4": 1.817}, {"member": "acetate, as C₂H₄O₂", "note": "In [Ge(C₂H₃O₂)(OH)₅]²⁻.", "B3LYP-D4": 2.187}, {"member": "acetohydroxamate, as C₂H₅NO₂", "note": "In [Ge(C₂H₃NO₂)(OH)₄]²⁻.", "B3LYP-D4": 1.942}, {"member": "catecholate, as C₆H₆O₂", "note": "In [Ge(C₆H₄O₂)(OH)₄]²⁻.", "B3LYP-D4": 1.967}, {"member": "citrate, as C₆H₈O₇", "note": "In [Ge(C₆H₄O₇)(OH)₂(H₂O)]²⁻.", "B3LYP-D4": 1.842}, {"member": "ethylene glycol, as C₂H₆O₂", "note": "In [Ge(C₂H₄O₂)(OH)₄]²⁻.", "B3LYP-D4": 1.932}, {"member": "fluoride, as HF", "note": "In [GeF(OH)₅]²⁻.", "B3LYP-D4": 1.899}, {"member": "glycinate, as C₂H₅NO₂", "note": "In [Ge(C₂H₄NO₂)(OH)₅]²⁻.", "B3LYP-D4": 2.196}, {"member": "glycolate, as C₂H₄O₃", "note": "In [Ge(C₂H₂O₃)(OH)₄]²⁻.", "B3LYP-D4": 1.91}, {"member": "malonate, as C₃H₄O₄", "note": "In [Ge(C₃H₂O₄)(OH)₄]²⁻.", "B3LYP-D4": 2.149}, {"member": "maltolate, as C₆H₆O₃", "note": "In [Ge(C₆H₅O₃)(OH)₅]²⁻.", "B3LYP-D4": 2.029}, {"member": "oxalate, as C₂H₂O₄", "note": "In [Ge(C₂O₄)(OH)₄]²⁻.", "B3LYP-D4": 2.044}, {"member": "peroxide, as H₂O₂", "note": "In [Ge(HO₂)(OH)₅]²⁻.", "B3LYP-D4": 1.984}, {"member": "phenolate, as C₆H₆O", "note": "In [Ge(C₆H₅O)(OH)₅]²⁻.", "B3LYP-D4": 1.99}, {"member": "phosphate, as H₃PO₄", "note": "In [Ge(HPO₄)(OH)₄]²⁻.", "B3LYP-D4": 1.953}, {"member": "picolinate, as C₆H₅NO₂", "note": "In [Ge(C₆H₄NO₂)(OH)₅]²⁻.", "B3LYP-D4": 2.295}, {"member": "salicylate, as C₇H₆O₃", "note": "In [Ge(C₇H₄O₃)(OH)₄]²⁻.", "B3LYP-D4": 1.958}, {"member": "silicate, as H₄SiO₄", "note": "In [Ge(H₂SiO₄)(OH)₄]²⁻.", "B3LYP-D4": 1.902}]}]}